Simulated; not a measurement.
{"step": "NH3* → NH2* + H*", "covered_by": "I*, 7 in the cell, or 6.2 a nm²", "face": "Mo(110)", "about": "Part of a network of reactions for the thermal atomic layer deposition of Mo on itself. The slab was cut from the crystal at rev-vdW-DF2's lattice (a = 3.149 Å), and is 6.7 Å thick, with its lowest 50% of atoms held. In rev-vdW-DF2's tests of this slab with Cl, CO and an adatom, a finer k-mesh than the energies' moved an energy of adsorption by up to 0.03 eV (1.5%), a wider cell (where the site was the same) by 0.02 eV (0.8%), and more held layers by 0.02 eV (0.9%), where the percentages are of those energies' mean size. ", "method": "Plane-wave PAW DFT in our DFT code. rev-vdW-DF2 made the structures and vibrations, from starts that learned potentials proposed, and r²SCAN+rVV10, optB88-vdW and RPBE are single points on those structures. optB88-vdW is close kin to rev-vdW-DF2, so their agreement shows little. RPBE has no dispersion, so it binds large fragments too weakly, to the slab and to each other. A star marks what is adsorbed. Energies are electronic, with no zero-point energy unless they say so. PET-MAD ran with D3 dispersion. The slab is Mo64, with its lowest 32 atoms held, in a cell of 1.12 nm² by 22.5 Å, with a dipole correction. Its k-mesh is 2×2 shifted for structures and 3×3 for energies, which are extrapolated from a Gaussian smearing of 0.2 eV. Each energy had a search for lower electronic states. rev-vdW-DF2's also tested for a magnet, and the other methods have spin only where it found one. In a bond or a structure the slab's atoms are marked (s) and the layer's (l), and z is from the slab's highest atom under the layer alone. Atoms count as bonded within 1.22 times the sum of their covalent radii plus 0.1 Å, and hollows of different stacking aren't told apart. Wavenumbers are with the slab held still, so by the reduced mass the stretch of a bond to one of its atoms is too low, by up to about half where that atom is much the lighter. The layer is held still too, so the stretch of a heavy atom's bond to one of its light atoms can be several times too low. The layer's copies are spectators, and whatever the equation names is added to them. Every structure has that same count, which stay whole on the slab but are arranged anew, and its energy is taken against the layer alone, as its own search arranged it, which needn't be the lowest way. What is added can squeeze the spectators into the rest of a small cell, which can cost more than on a wide face at this coverage. Only a metal atom that is added, bare or in a complex, may bond to spectators, and not if one of its ligands is their like. Any other bond to one counts as another species, and so as another step. Whether such a layer would form, or last at a process's temperature, isn't tested here. Each reactant and product is at its lowest found, in a cell of its own with the whole layer.", "the_layer_alone_in_rev-vdW-DF2": {"copies_by_their_bonds": {"I to 3 Mo": 6, "I to 4 Mo": 1}}, "search": "The learned potential PET-MAD began 18 scans and 40 guesses with the bonds half made, tried tops in 112 further arrangements of the spectators, and refined the lowest. DFT tried 3 of its lowest paths, and a lower one may exist. Moves between sites, of the spectators too, are taken to be faster than the step.", "known_errors": ["Against 15 barriers of small molecules on Ru, Rh, Ir and NiAl, derived from measurements (three are those of functionals that match molecular beams, one of them RPBE), the mean absolute error was 0.41 eV (46% of the mean size) in rev-vdW-DF2, 0.50 (55%) in r²SCAN+rVV10, 0.35 (39%) in optB88-vdW and 0.16 (18%) in RPBE. On average rev-vdW-DF2 put the 7 from the gas 0.56 eV (77%) too low, the 5 splittings on the surface 0.29 eV (31%) too low and the 3 recombinations 0.28 eV (22%) too high. In rev-vdW-DF2, 29 differences between them of over 0.2 eV (0.87 on average) were 58% off, and 86% had the right sign. So rev-vdW-DF2 missed our pass mark (0.2 eV and 25%, with differences under 50% off and 85% right in sign). RPBE met it. Trends between faces are barely tested. No measured case had a halogen, a precursor or a large ligand, or was on Mo or a silicide.", "That check is of clean faces. Among spectators only two values were checked, water's binding among O on Ru and CO's barrier to burning among O on Rh (with 0.44 of a layer, against the measured 0.5), and the mean absolute error was 0.18 eV (20% of the mean size) in rev-vdW-DF2, 0.33 (37%) in r²SCAN+rVV10, 0.18 (21%) in optB88-vdW and 0.27 (30%) in RPBE. These are too few for a pass.", "A lower arrangement may exist. A fragment that is no step's reactant has seldom had such a start.", "Of 161 random states and tops on covered faces, a search twice as long from another seed found one lower by over 0.1 eV for 29 (18%), by 1.12 eV at most, and only a higher one for 25. It found one for 1 of the 2 that had none.", "In 14 random cases with no spin in the narrower cells, VASP's r²SCAN+rVV10 gave the saddles' heights over their two ends within 0.008 eV of this program's on average (1.0% of their mean size), and 0.04 eV at worst."], "outcome": "The top is a saddle that was converged on DFT's forces, with a negative curvature along its mode. DFT relaxations from its two sides gave the structures before and after it. Those could stop at 0.05 eV/Å, so either may be a shelf and no true minimum.", "top_above_the_reactants_eV": {"covered": {"rev-vdW-DF2": 1.0, "r²SCAN+rVV10": 1.05, "optB88-vdW": 1.07, "RPBE": 1.12, "range": "0.12 eV, 11% of their mean size (0.07 eV without RPBE)"}, "clean": {"rev-vdW-DF2": 0.76, "r²SCAN+rVV10": 0.78, "optB88-vdW": 0.82, "RPBE": 0.92}}, "top_above_the_free_molecule_eV": {"covered": {"rev-vdW-DF2": 0.12, "r²SCAN+rVV10": 0.09, "optB88-vdW": 0.16, "RPBE": 0.92, "range": "0.83 eV, 257% of their mean size (0.07 eV without RPBE)", "signs": "agree"}, "clean": {"rev-vdW-DF2": -0.35, "r²SCAN+rVV10": -0.44, "optB88-vdW": -0.3, "RPBE": 0.26}}, "top_above_the_products_eV": {"covered": {"rev-vdW-DF2": 1.57, "r²SCAN+rVV10": 1.67, "optB88-vdW": 1.6, "RPBE": 1.53, "range": "0.14 eV, 9% of their mean size (0.10 eV without RPBE)"}, "clean": {"rev-vdW-DF2": 1.59, "r²SCAN+rVV10": 1.68, "optB88-vdW": 1.64, "RPBE": 1.57}}, "reaction_energy_eV": {"covered": {"rev-vdW-DF2": -0.57, "r²SCAN+rVV10": -0.62, "optB88-vdW": -0.53, "RPBE": -0.41, "range": "0.21 eV, 39% of their mean size (0.09 eV without RPBE)", "signs": "agree"}, "clean": {"rev-vdW-DF2": -0.83, "r²SCAN+rVV10": -0.9, "optB88-vdW": -0.82, "RPBE": -0.65}}, "rise_of_the_top_from_the_clean_face_eV": {"rev-vdW-DF2": 0.47, "r²SCAN+rVV10": 0.53, "optB88-vdW": 0.46, "RPBE": 0.67, "range": "0.21 eV, 39% of their mean size (0.07 eV without RPBE)", "signs": "agree"}, "rates": {"about": "By transition-state theory, at kT/h over the highest in free energy of the top and the two sides, with no tunnelling, diffusion or count of equivalent paths. Where two fragments meet, a constant is per site, and is to be multiplied by both coverages. The adsorbate's atoms vibrate harmonically on a rigid slab, with imaginary modes and those under 50 cm⁻¹ raised to that, which understates the entropy of what is loosely bound. They leave out the layer's own vibrations and the entropy of its arrangements.", "°C": [200, 300, 400], "forward": {"rev-vdW-DF2_zero_point_change_to_the_top_eV": -0.18, "rev-vdW-DF2_prefactor_over_the_top_at_300_°C_per_s": "2.1e+12", "log10_rate_constant_per_s": {"rev-vdW-DF2": [3.6, 5.1, 6.2], "r²SCAN+rVV10": [3.1, 4.7, 5.9], "optB88-vdW": [2.9, 4.5, 5.7], "RPBE": [2.3, 4.1, 5.3], "range": [1.3, 1.0, 0.9], "range_without_RPBE": [0.7, 0.6, 0.5]}}, "backward": {"rev-vdW-DF2_zero_point_change_to_the_top_eV": -0.06, "rev-vdW-DF2_prefactor_over_the_top_at_300_°C_per_s": "1.7e+13", "log10_rate_constant_per_s": {"rev-vdW-DF2": [-2.9, 0.0, 2.0], "r²SCAN+rVV10": [-4.0, -0.9, 1.3], "optB88-vdW": [-3.2, -0.3, 1.8], "RPBE": [-2.5, 0.3, 2.3], "range": [1.5, 1.2, 1.0], "range_without_RPBE": [1.1, 0.9, 0.7]}}, "from_the_gas": {"about": "Of an ideal gas that is trapped at every collision, and then either leaves or takes this step, on 15 sites a nm². It assumes a free way to where the path begins, which may be a ready hole in the layer, so the real chance may be orders of magnitude lower.", "collisions_per_site_and_s_at_10_Pa": [20000.0, 18000.0, 16000.0], "log10_chance_per_collision_if_the_way_in_is_free": {"rev-vdW-DF2": [-3.8, -3.6, -3.5], "r²SCAN+rVV10": [-3.5, -3.4, -3.3], "optB88-vdW": [-4.2, -4.0, -3.9], "RPBE": [-12.3, -10.7, -9.6], "range": [8.8, 7.3, 6.3], "range_without_RPBE": [0.7, 0.6, 0.6]}}}, "in_rev-vdW-DF2": {"apart": {"NH3*": "N to 1 Mo", "H*": "H to 3 Mo", "NH2*": "N to 2 Mo"}, "along_the_path": {"before": {"eV_against_the_top_on_the_structures_mesh": -0.98, "parting_N1–H2_Å": 1.03, "bonded": "N to 1 Mo"}, "top": {"eV_against_the_top_on_the_structures_mesh": 0.0, "parting_N1–H2_Å": 1.36, "bonded": "N to 2 Mo; H to 1 Mo"}, "after": {"eV_against_the_top_on_the_structures_mesh": -1.37, "parting_N1–H2_Å": 2.3, "bonded": "N to 2 Mo; H to 3 Mo"}}, "at_the_top": {"bonds_to_the_slab_Å": {"N1–Mo(s)": [2.2, 2.48], "H2–Mo(s)": [1.94]}, "own_bonds_Å": {"N1–H3": 1.03, "N1–H4": 1.03}, "bader_charge_e": -0.34, "bader_charges_e": {"N1": -1.12, "H2": 0.04, "H3": 0.37, "H4": 0.37}, "work_function_eV": {"the_layer_alone": 4.12, "with_it": 3.99}, "wavenumbers_cm-1": "1367i 207 230 414 520 581 781 976 1409 1529 3260 3341", "to_the_nearest_spectators_Å": ["H4–I(l) 2.86", "H3–I(l) 3.07", "H3–I(l) 3.40"], "structure_Å": "N1 0.00 0.00 1.74; H2 -1.02 0.81 1.34; H3 0.43 0.75 2.29; H4 -0.22 -0.77 2.38; Mo(s) -1.68 -0.37 -0.05; Mo(s) 1.06 -0.42 -0.14; I(l) 0.17 -3.60 2.29; I(l) 0.22 3.81 2.22; I(l) 3.76 1.45 2.28"}}, "doubts": ["The barrier to getting through the layer from the gas has no estimate here, and may be what limits this step."], "run_times": ["a search for a fragment's layers with the learned potential PET-MAD (74 atoms): 528 s on 16 vCPUs (AMD EPYC).", "anneals by molecular dynamics, and relaxations with a learned potential, and not DFT (71 atoms): 73 s on one shared H100.", "relaxations with a learned potential, and not DFT (71 atoms): 1 s on one shared H100.", "rev-vdW-DF2 relaxation of a slab in our DFT code, 5 runs (71 atoms): 49 to 97 s each on 16 vCPUs (AMD EPYC).", "rev-vdW-DF2 single point on a slab in our DFT code, with a search for lower electronic states, 3 runs (71 to 75 atoms): 50 to 907 s each on 16 vCPUs (AMD EPYC, Intel Xeon).", "a search for a fragment's poses with the learned potential PET-MAD (68 atoms): 48 s on 16 vCPUs (AMD EPYC).", "a search for a step's saddles with the learned potential PET-MAD, 2 runs (68 to 75 atoms): 505 to 1,270 s each on 16 vCPUs (AMD EPYC, Intel Xeon).", "a search for a fragment's poses among spectators with the learned potential PET-MAD (75 atoms): 252 s on 16 vCPUs (Intel Xeon).", "rev-vdW-DF2 search for a saddle and its ends in our DFT code, with the learned potential PET-MAD choosing the steps (75 atoms): 627 s on 16 vCPUs (AMD EPYC).", "r²SCAN+rVV10 single point on a slab in our DFT code, with a search for lower electronic states, 2 runs (71 to 75 atoms): 126 to 153 s each on 16 vCPUs (AMD EPYC).", "optB88-vdW single point on a slab in our DFT code, with a search for lower electronic states, 2 runs (71 to 75 atoms): 46 to 59 s each on 16 vCPUs (AMD EPYC).", "RPBE single point on a slab in our DFT code, with a search for lower electronic states, 2 runs (71 to 75 atoms): 42 to 59 s each on 16 vCPUs (AMD EPYC).", "rev-vdW-DF2 force constants of an adsorbate by finite differences in our DFT code (75 atoms): 420 s on 16 vCPUs (AMD EPYC)."]}